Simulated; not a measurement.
{"formula": "Cu2SnSe2S", "space_group": "Cmc2_1", "property": "plasma frequency and Fermi velocity", "method": {"name": "r²SCAN", "program": "The DFT code and BoltzTraP2 26.3.1", "known_error": "In our tests on 28 metals, its plasma frequencies missed the measured ones by 13% in the median and were mostly too high, most of all in the magnets Fe and FeSn, at 1.7 and 2.6 times the measured."}, "notes": ["The remaining notes are on the crystal's structure and ground state.", "r²SCAN puts Cu's and Ag's filled d levels too high, so such a compound's gap is typically 0.6 to 1.1 eV too narrow, and can close."], "caution": "Some of these results are doubtful; see the notes after them.", "values": {"plasma_frequency_eV": null, "rms_fermi_velocity_1e5_m_per_s": null, "resistivity_times_mean_free_path_1e-16_ohm_m2": null}, "structure": {"cell": {"a": 11.882, "b": 6.837, "c": 6.547}, "sites": [["Cu", "8b", 0.159, 0.1734, 0], ["Sn", "4a", 0, 0.3231, 0.5046], ["Se", "8b", 0.1769, 0.1563, 0.6335], ["S", "4a", 0, 0.3218, 0.115]], "relaxed_in": "r²SCAN", "starting_structure": "a calculated one from the Alexandria database"}, "ground_state": {"method": "r²SCAN", "program": "dft", "energy_above_hull_meV_per_atom": 40, "magnetic_order": "none"}, "notes_on_the_results": {"notes": ["BoltzTraP2 interpolated the bands from 959 irreducible k-points. The sums over the Fermi surface are at 300 K, without spin–orbit coupling. The plasma frequency is Drude's, unscreened. All electrons are taken to have one mean free path λ, which isn't calculated. Correlations that make electrons heavier are left out. The figures below failed a check, so they are only a guide, and aren't given as values.", "The plasma frequency is 0.20 eV along c, 0.19 along b and 0.15 along a, with a root mean square of 0.18. The root-mean-square velocity is 2.83 × 10⁵ m/s.", "The resistivity times λ is 4300 × 10⁻¹⁶ Ω m² along b, 4800 along c and 8000 along a, with a harmonic mean of 5300. A product of over 999 isn't given as a value, since it is only rough, and the k-mesh's noise can make it far too low.", "With under 0.02 states per eV and atom at the Fermi level the sums are unsure, since the k-meshes may miss or misjudge such small pockets of carriers. The valence and conduction bands overlap by next to nothing, if at all, so the number of carriers depends strongly on the temperature.", "A plasma frequency under 0.2 eV may be mostly the k-mesh's noise."]}, "run_times": {"this_property": ["r²SCAN single point with band energies, 7 runs (12 atoms, 180 k-points): from 13 s (bands at 60 k-points) to 69 s (bands at 959 k-points) on 16 vCPUs (AMD EPYC), summing to 3.9 min.", "BoltzTraP2, band interpolation and Boltzmann transport, 4 runs (12 atoms): from 2 s (4 bands, 60 irreducible k-points) to 7 s (5 bands, 959 irreducible k-points) on 4 vCPUs (AMD EPYC), summing to 14 s.", "Together these used 63 vCPU-minutes."]}}